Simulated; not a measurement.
{"formula": "Ba2CuO2F2", "space_group": "I4/mmm", "property": "electric field gradients and quadrupole couplings", "method": {"name": "r²SCAN+U (U = 3 eV on Cu)", "program": "dft", "known_error": "In our tests on 74 crystals, none a known magnet or with a U, 83 quadrupole couplings lay typically 10% from the measured ones, but small ones can be far off, and in four salts with nearly degenerate d orbitals Fe's Mössbauer splittings were mostly 1.6 to 3 times too large."}, "notes": ["The gradients are for atoms at rest. Vzz is the tensor's principal value of largest size. A coupling is the size of eQVzz/h, for the isotope's tabulated quadrupole moment Q (Stone, IAEA, INDC(NDS)-0833, 2021).", "The gradients are those of the magnetic state, whose order, uneven filling of the orbitals or slight distortion can give a site a gradient or an asymmetry that the structure's symmetry forbids. Where it makes a site's atoms differ, the largest is given. An NQR line leaves out the hyperfine field of that order, which would split it.", "The remaining notes are on the crystal's structure and ground state.", "In our tests on ten oxides and oxychlorides of divalent Cu, the gap in r²SCAN with a U missed measured ones by 0.4 eV on average, and was from 1.0 too narrow to 0.4 too wide.", "r²SCAN+U can choose the wrong magnetic order, or give one to a crystal that really has none."], "caution": "The crystal's structure or ground state is in some doubt; see the notes after the results.", "values": {"sites": {"Ba": {"Vzz_1e21_V_per_m2": -13.7, "asymmetry": 0.0, "isotope": "137Ba", "quadrupole_coupling_size_MHz": 78.0, "highest_NQR_line_MHz": 39.0}, "Cu": {"Vzz_1e21_V_per_m2": -5.11, "asymmetry": 0.0, "Vzz_axis": "along c", "isotope": "63Cu", "quadrupole_coupling_size_MHz": 27.2, "highest_NQR_line_MHz": 13.6}, "O": {"Vzz_1e21_V_per_m2": 14.3, "asymmetry": 0.39, "isotope": "17O", "quadrupole_coupling_size_MHz": 8.83, "highest_NQR_line_MHz": 2.57}, "F": {"Vzz_1e21_V_per_m2": 1.62, "asymmetry": 0.0}}}, "structure": {"cell": {"a": 4.093, "c": 14.111}, "sites": [["Ba", "4e", 0, 0, 0.3669], ["Cu", "2a", 0, 0, 0], ["O", "4c", 0, 0.5, 0], ["F", "4d", 0, 0.5, 0.25]], "relaxed_in": "r²SCAN+U (U = 3 eV on Cu)", "starting_structure": "a calculated one from the Alexandria database"}, "ground_state": {"method": "r²SCAN+U", "program": "dft", "energy_above_hull_meV_per_atom": 74, "magnetic_order": "antiferromagnetic"}, "notes_on_the_results": {"notes": ["By Löwdin's projections, Cu's d orbitals hold 9.38 electrons, and dxy + dx²−y² − (dxz + dyz)/2 − dz² is −0.49, with z along the axis of Vzz. These counts move charge from anions to cations, so they compare only between sites with like neighbours, and to about 0.03 electron. A positive imbalance makes Vzz more positive, but uneven p orbitals, which aren't counted, often outweigh it.", "The remaining notes are on the crystal's structure and ground state.", "The electrons with a U may settle in several states, and this is the lowest that a search found in this cell."]}, "run_times": {"this_property": ["r²SCAN+U single point with electric field gradients (14 atoms, 160 k-points, spin-polarised): 32 s on 16 vCPUs (Intel Xeon).", "r²SCAN+U single point (14 atoms, 160 k-points, spin-polarised): 33 s on 16 vCPUs (Intel Xeon).", "Together these used 17 vCPU-minutes."]}}